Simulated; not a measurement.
{"formula": "NbO(PO4)", "space_group": "P4/n", "property": "a calculation that gave no result", "of": {"calculation": "the vibrations' shifts with pressure"}, "method": {"name": "the vibrations' shifts with pressure, for the crystal as relaxed in r²SCAN", "program": "dft"}, "notes": ["The remaining notes are on the crystal's structure and ground state.", "In a wide-gap oxide of Ti, V, Nb, Ta, Mo or W, the gap in r²SCAN is typically 0 to 15% below the measured edge of absorption, by our tests."], "structure": {"origin_choice": 2, "cell": {"a": 6.419, "c": 4.103}, "sites": [["Nb", "2c", 0.25, 0.25, 0.2813], ["P", "2a", 0.25, 0.75, 0], ["O", "2c", 0.25, 0.25, 0.7098], ["O", "8g", 0.0561, 0.7302, 0.786]], "relaxed_in": "r²SCAN", "starting_structure": "a measured one from the Crystallography Open Database"}, "ground_state": {"method": "r²SCAN", "program": "dft", "energy_above_hull_meV_per_atom": 0, "magnetic_order": "none"}, "notes_on_the_results": {"notes": ["No shifts with pressure are given, since the structure rearranges, with atoms moving by up to 0.13 Å."]}, "run_times": {"this_calculation": ["r²SCAN relaxation in a fixed cell, 7 runs (14 atoms, 216 k-points): from 8 s (7 steps) to 21 s (9 steps) on 16 vCPUs, summing to 1.8 min."]}}